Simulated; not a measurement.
{"formula": "PbZrO3", "space_group": "Amm2", "property": "surface energy and band edges", "of": {"face": "(1 1 1)", "terminations": ["O, with Pb at 1.15 Å beneath it as cut", "O, with O at 1.38 Å and Zr at 1.54 Å beneath it as cut"]}, "method": {"name": "r²SCAN on a slab", "program": "dft"}, "notes": ["The cut parts a slightly buckled plane of atoms, and a face that ends in the whole plane can have very different values.", "The slab's two sides differ, so its energy and stress are their means, and any pair of numbers is in the order of the terminations.", "The slab is bare and stoichiometric. A learned potential (PET-OMat) chose its cut.", "The values leave out spin–orbit coupling.", "The remaining notes are on the crystal's structure and ground state.", "A real form can lie above another if it is made at high pressure or temperature. DFT can also misrank two forms, as r²SCAN puts rutile above anatase, and hcp Co above bcc.", "The gap in r²SCAN is typically 20 to 30% too narrow, by our tests.", "With spin–orbit coupling a gap in r²SCAN is usually too narrow, so it needn't be nearer the real one than the gap without."], "caution": "Some of these results are doubtful; see the notes after them.", "values": {"mean_surface_energy_J_per_m2": null, "ionisation_energy_eV": null, "electron_affinity_eV": null}, "structure": {"cell": {"a": 4.134, "b": 5.894, "c": 6.024}, "sites": [["Pb", "2a", 0, 0, 0], ["Zr", "2b", 0.5, 0, 0.4408], ["O", "2a", 0, 0, 0.389], ["O", "4e", 0.5, 0.2342, 0.1516]], "relaxed_in": "r²SCAN", "starting_structure": "a calculated one from the Materials Project", "slab": {"atoms": 70, "thickness_A": 20.7, "surface_cell": {"a": 5.9, "b": 8.43, "gamma": 90.9}}}, "ground_state": {"method": "r²SCAN", "program": "dft", "energy_above_hull_meV_per_atom": 41, "magnetic_order": "none"}, "notes_on_the_results": {"notes": ["As cut, the slab has an electric field inside, from a polar cut or from charge that passes between its sides, and it wasn't relaxed. Another termination of this face needn't have one. Such a field tilts a slab's levels, and makes its energy depend on its thickness. So its figures are unreliable, and none is given as a value.", "The cut breaks 8.0 Pb–O (2.65 Å) and 8.0 Zr–O (2.02 to 2.09 Å) bonds per nm², for the two new faces together.", "The remaining notes are on the crystal's structure and ground state.", "Another structure of this formula, a measured one (COD 2003071) in space group Pbam, lies 8 meV per atom below the crystal."], "on_the_method": {"known_error": "None applies, since it gives no value."}}, "run_times": {"this_property": ["The learned potential PET-OMat, first guess at the structure, which DFT may not use (5 atoms): 10 s on 4 vCPUs (AMD EPYC).", "The learned potential PET-OMat, screening and relaxations of candidate slabs, 4 runs (at most 128 atoms): from 64 s (1 face) to 3.2 min (12 faces) on 16 vCPUs, summing to 7.0 min.", "r²SCAN single point, 17 runs: from 3 s (5 atoms, 150 k-points) to 98 s (10 atoms, 1,456 k-points) on 4 vCPUs, summing to 9.2 min.", "r²SCAN single point, 7 runs: from 28 s (35 atoms, 20 k-points, cell with vacuum) to 3.6 min (70 atoms, 70 k-points, cell with vacuum) on 16 vCPUs, summing to 9.8 min.", "r²SCAN single point (60 atoms, 91 k-points, cell with vacuum): 7 s on one H100 GPU.", "r²SCAN relaxation in a fixed cell, 2 runs (16 k-points, cell with vacuum): 33 s (20 atoms, 7 steps) and 41 s (30 atoms, 8 steps) on 4 vCPUs.", "r²SCAN relaxation in a fixed cell, 4 runs (cell with vacuum): from 19 s (25 atoms, 12 k-points, 6 steps) to 50 s (60 atoms, 8 k-points, 10 steps) on 16 vCPUs, summing to 2.0 min.", "r²SCAN single point with band energies, 3 runs (cell with vacuum): from 18 s (30 atoms, 25 k-points, bands at 34 k-points) to 90 s (60 atoms, 15 k-points, bands at 35 k-points) on 16 vCPUs (AMD EPYC), summing to 2.4 min.", "r²SCAN single point with band energies, 2 runs (5 atoms, bands at 1 k-point): 5 s (105 k-points) and 5 s (5×5×5 k-mesh) on 4 vCPUs (AMD EPYC).", "HSE06 single point with band energies (5 atoms, 105 k-points, bands at 5 k-points): 9 s on 16 vCPUs (Intel Xeon).", "HSE06 single point, 3 runs (cell with vacuum): from 56 s (20 atoms, 9 k-points) to 6.4 min (40 atoms, 6 k-points) on 16 vCPUs (AMD EPYC), summing to 9.0 min.", "Together these used 8.8 vCPU-hours and 7 s of an H100.", "These runs were for 6 cuts of its faces together."]}}